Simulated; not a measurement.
{"formula": "SnGeTe2", "space_group": "R3m", "property": "surface energy and band edges", "of": {"face": "(0 1 -1 11)", "terminations": ["Te, with Te at 0.10 Å and Ge at 0.68 Å beneath it as cut", "Sn, with Ge at 0.14 Å beneath it as cut"]}, "method": {"name": "r²SCAN+rVV10 on a slab", "program": "dft"}, "notes": ["The cut breaks 7.6 Ge–Te (2.81 to 3.26 Å) and 1.5 Sn–Te (2.96 Å) bonds per nm², for the two new faces together.", "The slab's two sides differ, so its energy and stress are their means, and any pair of numbers is in the order of the terminations.", "The slab is bare and stoichiometric. A learned potential (PET-OMat) chose its cut.", "The values leave out spin–orbit coupling.", "The remaining notes are on the crystal's structure and ground state.", "With spin–orbit coupling a gap in r²SCAN+rVV10 is usually too narrow, so it needn't be nearer the real one than the gap without."], "caution": "Some of these results are doubtful; see the notes after them.", "values": {"mean_surface_energy_J_per_m2": null, "ionisation_energy_eV": null, "electron_affinity_eV": null}, "structure": {"cell": {"a": 4.184, "c": 24.708}, "sites": [["Sn", "3a", 0, 0, 0], ["Ge", "3a", 0, 0, 0.1752], ["Te", "3a", 0, 0, 0.5974], ["Te", "3a", 0, 0, 0.7841]], "relaxed_in": "r²SCAN+rVV10", "starting_structure": "a calculated one from the Alexandria database", "slab": {"atoms": 40, "thickness_A": 19.1, "surface_cell": {"a": 4.18, "b": 15.77, "gamma": 82.4}}}, "ground_state": {"method": "r²SCAN+rVV10", "program": "dft", "energy_above_hull_meV_per_atom": 63, "magnetic_order": "none"}, "notes_on_the_results": {"notes": ["As cut, the slab seems to have an electric field inside, from a polar cut or from charge that passes between its sides, and it wasn't relaxed. Another termination of this face needn't have one. Such a field tilts a slab's levels, and makes its energy depend on its thickness. So its figures are unreliable, and none is given as a value.", "The remaining notes are on the crystal's structure and ground state.", "Another structure of this formula, one from Alexandria in space group R-3m, lies 27 meV per atom below the crystal.", "In r²SCAN+rVV10, a gap as narrow as this crystal's is often half the real one, or less."], "on_the_method": {"known_error": "None applies, since it gives no value."}}, "run_times": {"this_property": ["The learned potential PET-OMat, first guess at the structure, which DFT may not use (4 atoms): 12 s on 4 vCPUs (AMD EPYC).", "The learned potential PET-OMat, screening and relaxations of candidate slabs, 6 runs (at most 128 atoms): from 32 s (1 face) to 2.8 min (12 faces) on 16 vCPUs, summing to 7.1 min.", "r²SCAN+rVV10 single point, 16 runs: from 13 s (4 atoms, 245 k-points) to 2.0 min (4 atoms, 1,729 k-points) on 4 vCPUs (AMD EPYC), summing to 11 min.", "r²SCAN+rVV10 single point, 33 runs: from 14 s (12 atoms, 169 k-points, cell with vacuum) to 4.5 min (56 atoms, 42 k-points, cell with vacuum) on 16 vCPUs, summing to 50 min.", "r²SCAN+rVV10 relaxation in a fixed cell, 3 runs (cell with vacuum): from 51 s (28 atoms, 18 k-points, 6 steps) to 78 s (28 atoms, 36 k-points, 6 steps) on 16 vCPUs (AMD EPYC), summing to 3.1 min.", "r²SCAN+rVV10 single point with band energies (28 atoms, 78 k-points, bands at 21 k-points, cell with vacuum): 1.7 min on 16 vCPUs (AMD EPYC).", "r²SCAN+rVV10 single point with band energies (4 atoms, 196 k-points, bands at 1 k-point): 8 s on 4 vCPUs (AMD EPYC).", "HSE06 single point with band energies (4 atoms, 196 k-points, bands at 7 k-points): 33 s on 16 vCPUs (AMD EPYC).", "HSE06 single point (20 atoms, 15 k-points, cell with vacuum): 12 min on 16 vCPUs (AMD EPYC).", "Together these used 21 vCPU-hours.", "These runs were for 13 cuts of its faces together."]}}